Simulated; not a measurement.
{"formula": "Mn2SCl2", "space_group": "P-3m1", "property": "one free layer's structure and bands, and the energy to peel it off the crystal", "method": {"name": "r²SCAN+rVV10, with HSE06 for the gap that is marked so", "program": "dft", "known_error": "Layers with moments or a Hubbard U are all but untested against measurement, and in our tests of r²SCAN+rVV10 on others its exfoliation energies lay within the wide scatter of measurements for three crystals and 35% under the one measurement for a fourth, the gaps of 11 monolayers were on average a fifth narrower than tunnelling spectra give on a substrate (which itself narrows them), and the ionisation energies of three dichalcogenides were within 0.15 eV of the usual values on a substrate, so that with the narrow gaps their affinities came out 0.4 to 0.6 eV too large, while wide-gap BN's ionisation energy was 1.5 eV too small. Those tests were all without HSE06."}, "notes": ["The layer's values leave out spin–orbit coupling.", "The free layer keeps the order of spins that it has within the crystal, and no other was tried.", "The shortest contact between the crystal's layers is Cl–Cl.", "The layer was relaxed with about 14 Å of vacuum between its images, keeping its symmetry, and wasn't tested for distortions or unstable vibrations. Its cell is converged to about 0.3% by its stress, with any steps made between relaxations in fixed cells.", "The space group and the ground state are the bulk crystal's, as are the sizes of the errors in the later notes, though their warnings about the method hold for the layer too.", "The remaining notes are on the crystal's structure and ground state.", "Without a U, the gap in r²SCAN+rVV10 of a compound with moments on an open d shell can be several times too narrow.", "r²SCAN+rVV10 can choose the wrong magnetic order, or give one to a crystal that really has none."], "caution": "Some of these results are doubtful; see the notes after them.", "structure": {"free_layer": {"layer_group_in_its_standard_setting": "p-3m1", "cell": {"a": 3.656, "b": 3.656, "gamma": 120.0}, "columns": ["element", "x", "y", "height_Å", "moment_within_its_sphere_μB"], "atoms": [["Mn", 0.3333, 0.6667, -1.484, -4.36], ["Mn", 0.6667, 0.3333, 1.484, 4.36], ["S", 0.0, 0.0, 0.0, 0.0], ["Cl", 0.6667, 0.3333, -2.88, -0.1], ["Cl", 0.3333, 0.6667, 2.88, 0.1]], "relaxed_in": "r²SCAN+rVV10"}, "bulk_crystal": {"cell": {"a": 3.656, "c": 8.764}, "sites": [["Mn", "2d", "1/3", "2/3", 0.169], ["S", "1a", 0, 0, 0], ["Cl", "2d", "1/3", "2/3", 0.6722]], "relaxed_in": "r²SCAN+rVV10", "starting_structure": "a calculated one from the Alexandria database"}}, "values": {"exfoliation_energy_meV_per_Å2": 14.5, "exfoliation_energy_meV_per_atom": 34, "layer_band_gap_eV": 2.47, "layer_gap_is_direct": false, "layer_least_direct_gap_eV": 2.67, "layer_valence_top_at": "Γ", "layer_conduction_bottom_at": "M", "layer_band_gap_hse06_eV": 3.83, "layer_ionisation_energy_eV": 6.61, "layer_electron_affinity_eV": 4.14, "layer_magnetic_order": "antiferromagnetic", "layer_thickness_between_outermost_nuclei_Å": 5.76, "layer_strain_when_freed_percent": 0.0, "layer_spacing_in_the_crystal_Å": 8.76, "shortest_contact_between_layers_Å": 3.68}, "ground_state": {"method": "r²SCAN+rVV10", "program": "dft", "energy_above_hull_meV_per_atom": 10, "magnetic_order": "antiferromagnetic"}, "notes_on_the_results": {"notes": ["Where the edges lie is less sure than the gap, since other valleys may come close.", "In HSE06, by the DFT code, at the same positions and without spin–orbit coupling, the layer's gap is 3.83 eV. The crystal's gap in HSE06 is 3.80 eV.", "Another pattern of opposed spins may be lower in the crystal."]}, "run_times": {"this_property": ["r²SCAN+rVV10 single point, 6 runs (5 atoms, spin-polarised): from 6 s (49 k-points, cell with vacuum) to 22 s (196 k-points) on 4 vCPUs, summing to 66 s.", "r²SCAN+rVV10 relaxation in a fixed cell, 2 runs (5 atoms, 49 k-points, spin-polarised, cell with vacuum): 11 s (4 steps) and 16 s (3 steps) on 4 vCPUs (Intel Xeon).", "r²SCAN+rVV10 single point with band energies, 2 runs (5 atoms, 49 k-points, spin-polarised, cell with vacuum): 10 s (bands at 11 k-points) and 15 s (bands at 39 k-points) on 4 vCPUs.", "HSE06 single point with band energies, 2 runs (5 atoms, spin-polarised): 14 s (72 k-points, bands at 1 k-point) and 38 s (36 k-points, bands at 2 k-points, cell with vacuum) on 16 vCPUs.", "Together these used 22 vCPU-minutes."]}}